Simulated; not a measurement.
{"formula": "Na10Co4O9", "space_group": "P-1", "property": "relaxed structure and formation energy", "method": {"name": "r²SCAN+U (U = 2.3 eV on Co)", "program": "dft", "known_error": "On oxides and halides with a U in our tests, it missed measured formation enthalpies by 0.03 eV per atom and volumes by 1% on average. Its competing phases and elements may have used any of our builds. Put on one zero, their energies agreed within 0.13 meV per atom in nine of ten, but about one magnetic run in fifty ended in another state."}, "notes": ["A learned potential took the relaxation's first steps, and DFT finished it. No distortion of lower symmetry was looked for, except any that an order of spins or orbitals brings, so the crystal may be unstable against one.", "The hull is built from a list of measured and predicted phases of these elements, in the same method. Most of those were relaxed by a learned potential and then loosely by DFT, which in a few left the potential's cell as it was.", "The energies of the metals with a U, and of O₂, F₂ and Cl₂, each have a shift that is fitted to measured formation enthalpies.", "A label such as Na1 counts that element's sites, in the structure's order.", "The formation energy is relative to bcc Na, Co's fitted energy and O₂'s fitted energy.", "Our list of phases has no other structure of this formula, so none was compared.", "Its gap is called direct or indirect in the zone of the magnetic cell, which is twice as large as the crystal's primitive cell and folds its bands.", "In our tests on oxides, the gap in r²SCAN with a U missed measured ones by 0.5 eV on average, and was about as often too wide as too narrow.", "r²SCAN+U can choose the wrong magnetic order, or give one to a crystal that really has none."], "caution": "Some of these results are doubtful; see the notes after them.", "structure": {"cell": {"a": 8.343, "b": 8.37, "c": 11.277, "alpha": 86.58, "beta": 70.67, "gamma": 61.1}, "sites": [["Na", "2i", 0.0103, 0.1287, 0.355], ["Na", "2i", 0.1107, 0.7187, 0.8747], ["Na", "2i", 0.1401, 0.1744, 0.6169], ["Na", "2i", 0.1535, 0.3865, 0.3862], ["Na", "2i", 0.1739, 0.8434, 0.1296], ["Na", "2i", 0.2585, 0.4728, 0.6181], ["Na", "2i", 0.3451, 0.0818, 0.1273], ["Na", "2i", 0.3777, 0.3331, 0.864], ["Na", "2i", 0.4774, 0.9246, 0.3775], ["Na", "2i", 0.4974, 0.3856, 0.1083], ["Co", "2i", 0.0619, 0.5374, 0.1417], ["Co", "2i", 0.2419, 0.0368, 0.8502], ["Co", "2i", 0.2955, 0.6806, 0.3589], ["Co", "2i", 0.4214, 0.7496, 0.6477], ["O", "2i", 0.0592, 0.3427, 0.2252], ["O", "2i", 0.092, 0.667, 0.4734], ["O", "2i", 0.1582, 0.9368, 0.7468], ["O", "2i", 0.2038, 0.2575, 0.7807], ["O", "2i", 0.2536, 0.5667, 0.0253], ["O", "2i", 0.3112, 0.8712, 0.2729], ["O", "2i", 0.3577, 0.9246, 0.9625], ["O", "2i", 0.3954, 0.21, 0.4673], ["O", "2i", 0.4423, 0.532, 0.7154]], "relaxed_in": "r²SCAN+U (U = 2.3 eV on Co)", "before_relaxation": {"source": "a measured one from the Crystallography Open Database", "space_group": "P-1", "cell": {"a": 8.322, "b": 8.431, "c": 11.294, "alpha": 86.53, "beta": 70.28, "gamma": 61.19}, "sites": [["Na", "2i", 0.0002, 0.1306, 0.3555], ["Na", "2i", 0.1036, 0.7235, 0.879], ["Na", "2i", 0.1418, 0.1736, 0.6168], ["Na", "2i", 0.1537, 0.3868, 0.3867], ["Na", "2i", 0.171, 0.8429, 0.1302], ["Na", "2i", 0.2628, 0.4734, 0.6149], ["Na", "2i", 0.3469, 0.0794, 0.1271], ["Na", "2i", 0.3745, 0.336, 0.8635], ["Na", "2i", 0.477, 0.9246, 0.3783], ["Na", "2i", 0.4989, 0.3833, 0.1072], ["Co", "2i", 0.0634, 0.5325, 0.1427], ["Co", "2i", 0.2407, 0.0385, 0.8501], ["Co", "2i", 0.2924, 0.6862, 0.3578], ["Co", "2i", 0.4241, 0.7458, 0.6491], ["O", "2i", 0.0618, 0.3412, 0.2241], ["O", "2i", 0.0935, 0.6661, 0.4721], ["O", "2i", 0.1618, 0.935, 0.7475], ["O", "2i", 0.1996, 0.2576, 0.7849], ["O", "2i", 0.2514, 0.5665, 0.0266], ["O", "2i", 0.3082, 0.8724, 0.274], ["O", "2i", 0.3503, 0.9289, 0.9626], ["O", "2i", 0.3988, 0.209, 0.4653], ["O", "2i", 0.45, 0.5295, 0.712]]}}, "values": {"formation_energy_eV_per_atom": -1.418, "energy_above_hull_meV_per_atom": 0, "band_gap_eV": 2.2, "gap_is_direct": false, "least_direct_gap_eV": 2.21, "density_g_per_cm3": 3.14, "volume_Å3_per_atom": 14.04, "magnetic_order": "antiferromagnetic", "kind_of_order_is_decided_in_this_method": true, "net_moment_μB_per_formula_unit": 0.0, "dimensions_of_bonding": 3, "is_polar": false, "nearest_neighbours_Å": {"Co–O": 1.79, "Na–O": 2.28}, "neighbours": {"Na1, Na3, Na4, Na7, Na8 and Na9": "4 O at 2.28 to 2.42 Å [NaO₄, with angles of 78 to 136°]", "Na2": "4 O at 2.32 to 2.49 Å [NaO₄, all to one side, with angles of 77 to 131°]", "Na5 and Na10": "4 O at 2.30 to 2.42 Å [NaO₄, with angles of 88 to 128°]", "Na6": "5 O at 2.39 to 2.58 Å [distorted NaO₅ square pyramid]", "Co1, Co2, Co3 and Co4": "3 O at 1.79 to 1.96 Å [distorted CoO₃ trigonal plane]", "O1, O2, O5, O6 and O8": "1 Co at 1.81 to 1.85 Å and 5 Na at 2.28 to 2.50 Å", "O3, O4 and O9": "2 Co at 1.88 to 1.96 Å (95 to 113° apart) and 4 Na at 2.29 to 2.58 Å", "O7": "1 Co at 1.79 Å and 4 Na at 2.29 to 2.33 Å"}, "shortest_distances_of_other_pairs_Å": {"Co–Co": 2.86, "Na–Na": 2.88, "Na–Co": 2.97}, "lowest_mixture_of_other_formulas": [{"formula": "Na3CoO3", "space_group": "P-1", "share_of_atoms": 0.609, "formation_energy_eV_per_atom": -1.502, "structure_is_from": "the Materials Project"}, {"formula": "Na4CoO3", "space_group": "Cc", "share_of_atoms": 0.348, "formation_energy_eV_per_atom": -1.418}, {"formula": "Co", "share_of_atoms": 0.043}], "energy_above_that_mixture_meV_per_atom": -11}, "measured": ["Measured at an unlisted temperature: a = 8.322 Å, b = 8.431 Å, c = 11.294 Å, α = 86.53°, β = 70.28° and γ = 61.19° (Angewandte Chemie (German Edition) 91, 71, 1979; COD 1524127). The relaxed volume is 0.4% smaller. In the measured cell, the relaxed fractional coordinates put every atom within 0.08 Å of its measured place.", "Measured: volume 14.23 Å³/atom (diffraction).", "Measured: volume 14.10 Å³/atom (diffraction)."], "notes_on_the_results": {"notes": ["Through its 4 to 5 O, each Na shares edges with 3 to 7 Na and 0 to 1 Co, and corners with 4 to 8 Na (Na–O–Na 82 to 168°) and 4 to 5 Co. Through their 3 O, Co1 and Co3 each share an edge with 1 Na, and corners with 12 Na and 1 Co (Co–O–Co 113°). Through its 3 O, Co2 shares an edge with 1 Na, and corners with 10 Na and 2 Co (Co–O–Co 95 to 113°). Through its 3 O, Co4 shares an edge with 1 Na, and corners with 11 Na and 2 Co (Co–O–Co 95 to 113°).", "The relaxed crystal is itself among the listed phases, one from the Materials Project, and the Materials Project or the COD lists a sample in its space group.", "The lowest calculated mixture of competing phases rests on the fitted energy of Co, with which that metal's compounds are usually off by 0.1 eV for each of its atoms, and seldom by over 0.3. Alloys and other metal-rich compounds of Co are left out in r²SCAN+U, and one of them might lower the mixture.", "Occupations of the d shells' natural orbitals, out of 1 for each spin, with U = 2.3 eV on Co: Co1, majority 1.00 × 2, 0.99 × 2, 0.94 and minority 0.99, 0.87, 0.23, 0.15, 0.10; Co2, majority 1.00 × 2, 0.99 × 2, 0.94 and minority 0.99, 0.87, 0.25, 0.14, 0.10; Co3, majority 1.00 × 2, 0.99 × 2, 0.94 and minority 0.99, 0.87, 0.24, 0.15, 0.10; Co4, majority 1.00 × 2, 0.99 × 2, 0.95 and minority 0.99, 0.88, 0.24, 0.14, 0.09.", "The electrons with a U may settle in several states, and this is the lowest that a search found in this cell."]}, "run_times": {"relaxation_and_ground_state": ["The learned potential PET-OMat, first guess at the structure, which DFT may not use (46 atoms): 15 s on 4 vCPUs (AMD EPYC).", "r²SCAN+U single point, 50 runs: from 30 s (46 atoms, 12 k-points, light settings) to 9.5 min (92 atoms, 9 k-points, spin-polarised, light settings) on 4 vCPUs, summing to 1.8 h.", "r²SCAN+U single point, 2 runs (spin-polarised): 3 s (46 atoms, 18 k-points) and 4 s (92 atoms, 6 k-points, light settings) on one H100 GPU.", "r²SCAN+U single point, 10 runs (spin-polarised): from 22 s (92 atoms, 9 k-points, light settings) to 3.4 min (92 atoms, 40 k-points) on 16 vCPUs, summing to 11 min.", "r²SCAN+U search for the lowest filling of the orbitals (46 atoms, 6 k-points, spin-polarised, light settings): 3.6 min on 16 vCPUs (AMD EPYC).", "r²SCAN+U search for the lowest filling of the orbitals (92 atoms, 4 k-points, spin-polarised, light settings): 21 min on 4 vCPUs (Intel Xeon Platinum 8124M).", "r²SCAN+U relaxation (46 atoms, 18 k-points, spin-polarised, 6 steps): 43 s on 16 vCPUs (AMD EPYC).", "r²SCAN+U relaxation, 3 runs (spin-polarised): from 5 s (46 atoms, 18 k-points, 4 steps) to 7 s (92 atoms, 9 k-points, 4 steps) on one H100 GPU, summing to 17 s.", "r²SCAN+U single point with band energies, 2 runs (92 atoms, 40 k-points, spin-polarised): 11 s (bands at 29 k-points) and 12 s (bands at 50 k-points) on one H100 GPU.", "Together these used 13 vCPU-hours and 47 s of an H100."]}}